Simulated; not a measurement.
{"formula": "YZnSn", "space_group": "P6_3/mmc", "property": "surface energy and work function", "of": {"face": "(1 0 -1 0)", "termination": "half a plane of Y, with ZnSn at 1.29 Å beneath it as cut"}, "method": {"name": "r²SCAN on a slab", "program": "dft", "known_error": "In our r²SCAN tests, work functions were 0.2 eV too low on average and up to 0.7 (37 faces of 16 crystals), and five elements' mean surface energies within 21% of measurement; compounds' are untested."}, "notes": ["The surface stress is rough: in our test on one face of a metal, it went from 0.8 to 1.9 N/m with the mesh and the thickness.", "The cut leaves half of one plane on each side, and a face that ends in a whole plane can have very different values.", "The cut breaks 19.4 Y–Zn (2.95 to 3.66 Å), 13.9 Y–Sn (3.17 to 3.38 Å) and 5.6 Zn–Sn (2.68 Å) bonds per nm², for the two new faces together.", "The slab is bare and stoichiometric. A learned potential (PET-OMat) chose its cut and starting positions, from which r²SCAN relaxed it. A reconstruction may have been missed, and no other thickness was tried.", "The values leave out spin–orbit coupling."], "structure": {"cell": {"a": 4.454, "c": 16.166}, "sites": [["Y", "2a", 0, 0, 0], ["Y", "2b", 0, 0, 0.25], ["Zn", "4f", "1/3", "2/3", 0.1611], ["Sn", "4f", "1/3", "2/3", 0.6145]], "relaxed_in": "r²SCAN", "starting_structure": "a calculated one from the Materials Project", "slab": {"atoms": 36, "thickness_A": 11.6, "surface_cell": {"a": 4.45, "b": 16.17, "gamma": 90.0}}}, "values": {"surface_energy_J_per_m2": 1.42, "work_function_eV": 3.29, "tensile_surface_stress_averaged_over_directions_N_per_m": 1.2, "outer_atoms_move_out_from_slab_middle_A": {"Y": -0.38}}, "ground_state": {"method": "r²SCAN", "program": "dft", "energy_above_hull_meV_per_atom": 0, "magnetic_order": "none"}, "notes_on_the_results": {"notes": ["Another cut of this face gives 1.4 J/m²."]}, "run_times": {"this_property": ["The learned potential PET-OMat, first guess at the structure, which DFT may not use (12 atoms): 7 s on 4 vCPUs (Intel Xeon).", "The learned potential PET-OMat, screening and relaxations of candidate slabs, 3 runs (at most 112 atoms): from 30 s (1 face) to 5.0 min (14 faces) on 16 vCPUs (AMD EPYC), summing to 6.9 min.", "r²SCAN relaxation in a fixed cell, 5 runs (cell with vacuum): from 17 s (12 atoms, 81 k-points, 5 steps) to 2.2 min (48 atoms, 18 k-points, 6 steps) on 16 vCPUs (AMD EPYC), summing to 6.2 min.", "r²SCAN single point, 8 runs: from 10 s (12 atoms, 845 k-points) to 87 s (36 atoms, 52 k-points, cell with vacuum) on 16 vCPUs (AMD EPYC), summing to 7.0 min.", "r²SCAN single point (12 atoms, 169 k-points, cell with vacuum): 46 s on 4 vCPUs (AMD EPYC).", "Together these used 5.4 vCPU-hours.", "These runs were for 5 cuts of its faces together."]}}